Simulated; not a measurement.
{"formula": "SrMgP3O2N5", "space_group": "P2_1/c", "property": "point defect", "of": {"defect": "Li on Sr's site"}, "method": {"name": "HSE06 supercell at one k-point, with the atoms held where r²SCAN left them after a search in PBEsol, and corrected for its size", "program": "VASP 6.6.1, with our DFT code for the band gap and the permittivities, and pydefect 0.10.1 for the correction", "known_error": "Only two deep acceptors' levels were checked, which were 0.06 and 0.13 eV deeper than measured; it binds localised holes less deeply than our study in r²SCAN, by up to 2 eV in the widest gaps."}, "notes": ["Charges from +1 to −1 were calculated, in a supercell of 96 atoms whose images lie 9.6 Å apart. There, at one mean-value k-point, away from Γ, VASP relaxed ten defect structures with PBEsol, and then, with r²SCAN, the best at each charge that the defect held. A relaxation stops, often at its first step in the second functional, once it is predicted to gain under 4 meV more in the first or 8 meV in the second, and that gain is counted. One that runs out of steps may have up to 50 meV left. The size correction (after Kumagai and Oba) uses a static permittivity of 9.3 to 10.6 by axis.", "Only the nearest neighbours are listed, so longer bonds may be left out.", "The remaining notes are on the crystal's structure and ground state.", "The gap in r²SCAN is typically 20 to 30% too narrow, by our tests."], "caution": "Some of these results are doubtful; see the notes after them.", "values": {"host_band_gap_eV": 5.62, "stable_charges": [0, -1], "further_charges_may_be_stable": true, "transition_levels": [{"charges": "0/-1", "above_valence_band_eV": null, "below_conduction_band_eV": null}]}, "structure": {"cell": {"a": 6.942, "b": 6.622, "c": 13.954, "beta": 118.42}, "sites": [["Sr", "4e", 0.0188, 0.2457, 0.3935], ["Mg", "4e", 0.4797, 0.0065, 0.115], ["P", "4e", 0.2242, 0.2406, 0.7102], ["P", "4e", 0.2408, 0.7245, 0.9116], ["P", "4e", 0.4366, 0.5172, 0.1195], ["O", "4e", 0.2125, 0.0917, 0.1298], ["O", "4e", 0.2788, 0.55, 0.4502], ["N", "4e", 0.0142, 0.6997, 0.7992], ["N", "4e", 0.2295, 0.5822, 0.0029], ["N", "4e", 0.3243, 0.0239, 0.6971], ["N", "4e", 0.3911, 0.2046, 0.3381], ["N", "4e", 0.4478, 0.6889, 0.8898]], "relaxed_in": "r²SCAN", "starting_structure": "a calculated one from the Materials Project"}, "ground_state": {"method": "r²SCAN", "program": "our DFT code", "energy_above_hull_meV_per_atom": 0, "magnetic_order": "none"}, "notes_on_the_results": {"notes": ["VASP then ran HSE06 on two of the defect's structures and on the perfect cell, with the atoms held. Those are the states that were stable in r²SCAN or might become so, and the hybrid hasn't tested any other charge. The valence-band top is the perfect cell's highest level, moved by r²SCAN's step from its k-point to the true top, and the gap of 5.6 eV is HSE06's by our DFT code.", "As the Fermi level rises through the gap, the defect's charge goes from 0 to −1. (0/−1) isn't settled: at a charge of 0, the study in r²SCAN, with self-interaction taken out, traps its hole, and the hybrid binds it less than that study does, and by under 0.6 eV if at all, on a structure from that study. It isn't known whether the defect can turn positive.", "Counting from the valence-band top, the study from r²SCAN's energies, in the same gap, has (0/−1) at 1.05 eV. That study's energy at a charge of 0 isn't plain r²SCAN's, whose self-interaction tends to spread a carrier. The trapped hole's energy is taken from its orbital, as calculated in the same structure without that carrier.", "At a charge of −1, it has 5 N at 2.16 to 2.86 Å, where Sr had 3 O at 2.57 to 3.10 Å and 5 N at 2.61 to 3.04 Å (of which 3 O are now 3.32 to 4.10 Å away and 1 N is now 3.33 Å away), and lies 1.0 Å off the site.", "With self-interaction taken out, the study in r²SCAN traps a hole 1.05 eV from the valence-band top, at a charge of 0. Methods can differ by half an eV or more on such a carrier, even on one structure.", "These further numbers aren't settled. A state at a charge of 0 isn't counted, since a carrier is bound less than in r²SCAN with its self-interaction taken out. If it is counted, then by HSE06's own states, at 0 and −1, (0/−1) lies 0.58 eV above the valence-band top.", "No starting structure put a second hole into the first one's distortion, so a state with two may lie lower than any here, which would deepen its level or add one.", "HSE06 often makes so wide a gap too narrow, by a few tenths of an eV or, in the widest, by over 2 eV, so levels may lie further from one edge or both than is given, and one just inside the true gap may be missed."]}, "run_times": {"this_property": ["Our DFT code, r²SCAN single point (48 atoms, 18 k-points): 12 s on 16 vCPUs (Intel Xeon).", "Our DFT code, HSE06 single point with band energies (48 atoms, 8 k-points, bands at 1 k-point): 92 s on 16 vCPUs (AMD EPYC).", "Our DFT code, r²SCAN single point with band energies (48 atoms, 36 k-points, bands at 4 k-points): 18 s on 16 vCPUs (Intel Xeon).", "Our DFT code, r²SCAN DFPT Γ-point phonons, permittivity and Born charges with their ground state (48 atoms, 18 k-points, further k-points of its own for the field's response): 2.3 min on 16 vCPUs (AMD EPYC).", "pydefect, finite-size charge corrections, 27 runs: 2 to 4 s each on 4 vCPUs (AMD EPYC), summing to 70 s.", "Its runs, timed or not, include those on the perfect crystal, and the semilocal search for the defect's structures."]}}